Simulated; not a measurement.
{"formula": "Nd3Ga3Ge2O10S3", "space_group": "P-62c", "property": "the gap and the moments in a hybrid functional", "method": {"name": "a hybrid functional, starting from the crystal as relaxed in r²SCAN", "program": "dft", "settings": {"hybrid": "r2SCAN0"}, "run_in": "r²SCAN0", "as_run": ["The DFT code calculated the crystal as relaxed in r²SCAN, with no atom moved, in r²SCAN0, which has 25% exact exchange at every range, with the rest of exchange and correlation from r²SCAN."], "in_general": "Bands and any moments are made self-consistent in the hybrid from the ground state's magnetic order, with atoms held and without spin–orbit coupling. The less a crystal screens, the more exact exchange it needs. In our tests against 125 nonmagnetic solids' measured gaps, HSE06 was mostly nearer where PBE0 gave under 5 eV, which averaged 0.5 too wide. PBE0 was nearer above. Beyond 6.5 eV both fell short. The DFT code gives the levels and the moments, and our own scripts find the band edges among them.", "caveats": ["The 4f electrons of Nd are held in the core, so these bands lack their levels, some of which may really lie inside a gap.", "The starting structure is from Yan et al., Dalton Transactions, 2025, doi:10.1039/d5dt01100k, with one misprinted coordinate corrected.", "Our PAW files hold the 4f electrons of Nd in the core, as those of a trivalent ion, so its 4f moments and levels are left out unless a method treats that shell by name."]}, "notes": ["The DFT code calculated the crystal as relaxed in r²SCAN, with no atom moved, in r²SCAN0, which has 25% exact exchange at every range, with the rest of exchange and correlation from r²SCAN.", "The 4f electrons of Nd are held in the core, so these bands lack their levels, some of which may really lie inside a gap."], "values": {"band_gap_by_r²SCAN0_in_eV": 5.65}, "structure": {"cell": {"a": 10.06, "c": 7.357}, "sites": [["Nd", "6h", 0.0305, 0.3857, 0.25], ["Ga", "6g", 0.8096, 0, 0], ["Ge", "4f", "1/3", "2/3", 0.0065], ["O", "2c", "1/3", "2/3", 0.25], ["O", "6g", 0.1778, 0, 0], ["O", "12i", 0.159, 0.5034, 0.5371], ["S", "6h", 0.0203, 0.6917, 0.25]], "relaxed_in": "r²SCAN", "starting_structure": "a measured one, from a paper's table"}, "notes_on_the_results": {"notes": ["Band gap (r²SCAN0): 5.65 eV. Whether it is direct is left open, since the calculated cell is nearly 2 copies of a smaller one, whose bands it folds together. r²SCAN's own gap is 3.77 eV."]}, "run_times": {"this_calculation": ["r²SCAN0 single point with band energies (42 atoms, 12 k-points, bands at 4 k-points): 5.6 min on 16 vCPUs (AMD EPYC)."]}}